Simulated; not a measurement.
{"reaction": "AlCl2(NiPr2) → AlHCl2 + iPrN=CMe2", "what": "β-Hydride elimination from NiPr2 in dichloro(diisopropylamido)aluminium, in the gas", "ligands": {"NiPr2": "diisopropylamido"}, "about": "Each species is calculated as one uncharged molecule in vacuum, in its lowest form found, whatever its form in a real solid, liquid or vapour. Molecules are chosen to fill series, and some have never been made.", "series": ["β-Hydride elimination from NiPr2 in MCl2(NiPr2), in the gas", "β-Hydride elimination from X in AlCl2X, in the gas", "β-Hydride elimination from NiPr2 in Al(NiPr2)Z2, in the gas"], "method": {"program": "The DFT code, in Gaussian basis sets, with all electrons and scalar relativity (X2C).", "structures": "Shapes, conformers and spins were searched with the learned potential OrbMol-v2. The lowest few of each spin were then relaxed in PBE0-D3(BJ), which also gave the harmonic vibrations. That used x2c-TZVPPall on C and H, and the energies' basis on other atoms.", "energies": "Single points on those structures, each with a search for lower electronic states, in x2c-TZVPPall (quadruple zeta from K on) with added diffuse functions, and with no counterpoise correction. Open shells are unrestricted, and so is a singlet where that lowers it. Each species has the spin that is lowest in ωB97M-V, which is the main method. ωB97M(2) is a double hybrid.", "CCSD(T)": "On restricted Hartree–Fock orbitals, in x2c-TZVPPall, plus MP2's change on going to x2c-QZVPPall with added diffuse functions. Hf to Hg instead have cc-pwCVTZ-PP and cc-pwCVQZ-PP, with core potentials. The valence is correlated, with any shells just under it, and the rest is frozen. It isn't extrapolated to a complete basis.", "thermal_terms": "An ideal gas at 1 bar, of rigid rotors with PBE0-D3(BJ)'s unscaled harmonic vibrations. The entropy of modes under about 100 cm⁻¹ is damped by Grimme's formula. Only one conformer counts, so entropies and free energies of floppy molecules are rough. All the methods share these terms, and the spin–orbit shift.", "charges_and_bond_orders": "Intrinsic charges and spin populations come from the DFT code's own form of intrinsic atomic orbitals, and bond orders are Wiberg–Mayer indices in similar orbitals.", "spin_orbit_coupling": "Only degenerate radicals' first-order lowering is counted, from their PBE0 orbitals, or for a free atom from the DFT code's built-in PBE atom."}, "check_against_measurements": "This kind of step is unchecked, as the check had no such case. On 16 measured enthalpies of reductive elimination (of H2, CH4, SiH4 or a halogen, mostly from groups 13 and 14), ωB97M-V is off by a mean of 11 kJ/mol (3.7%), and passes the marks that were set beforehand.", "check_of_the_search": "Of 139 random reactions that were searched again, with 2.5 times the effort and other random starts, 0 of 263 species and 2 of 32 saddles came out over 4 kJ/mol lower. The largest fall in a barrier was 41 kJ/mol (13%). The reaction enthalpies moved by a mean of 0.1 kJ/mol (0.04%). That leaves out 1 whose repeat hadn't ended.", "products_less_reactants": {"enthalpy_at_298_K_kJ_per_mol": {"ωB97M-V": 155.2, "PBE0-D3(BJ)": 159.8, "r²SCAN-D4": 153.3, "ωB97M(2)": 155.1, "CCSD(T)": 155.3}, "agreement": "The 5 values agree on its sign. They span 7 kJ/mol, or 4% of ωB97M-V's.", "its_parts_kJ_per_mol": {"ωB97M-V electronic energy": 175.1, "spin–orbit shift": 0.0, "PBE0-D3(BJ) zero-point energy": -21.8, "heating to 298 K": 2.0}, "PBE0-D3(BJ)_entropy_at_298_K_J_per_mol_K": 194, "ωB97M-V_Gibbs_energy_at_1_bar_kJ_per_mol": {"298 K": 97, "500 K": 57, "700 K": 16}, "D3(BJ)_dispersion's_part_of_PBE0's_value_kJ_per_mol": 21.7}, "barrier": {"path": "One step, in the reactant's spin, in which a hydrogen moves from the ligand's β carbon to the centre, through a four-membered ring. No other mechanism was searched, and one may be faster.", "search": "It's the lowest found in 24 tries with the learned potential OrbMol-v2, refined in PBE0-D3(BJ). Only the potential's own saddle, which lies close by, was followed downhill to both sides.", "check_against_measurements": "This reaction counts as unchecked, as the check had too few cases like it. A check on 9 measured activation energies (of β-hydride elimination from alkyls of B, Al and Ga, and of the decay of SiH4, Si2H6 and GeH4) missed its marks, as only 5 gave a saddle in PBE0. With ωB97M-V added for such saddles, 9 of the same cases give one, and ωB97M-V is off by a mean of 10 kJ/mol (6.3%), and most on Si2H6, whose saddle lies under its products. Its changes between like molecules are 83% off, and too few are clear for a verdict.", "notes": ["In enthalpy the saddle lies below the separate products, so parting those takes more than this barrier."], "from_the_separate_reactants_to_the_saddle_without_tunnelling": {"enthalpy_at_298_K_kJ_per_mol": {"ωB97M-V": 123.8, "PBE0-D3(BJ)": 116.1, "r²SCAN-D4": 105.7, "ωB97M(2)": 127.5, "CCSD(T)": 129.3}, "agreement": "The 5 values agree on its sign. They span 24 kJ/mol, or 19% of ωB97M-V's.", "its_parts_kJ_per_mol": {"ωB97M-V electronic energy": 139.9, "spin–orbit shift": 0.0, "PBE0-D3(BJ) zero-point energy": -14.8, "heating to 298 K": -1.3}, "PBE0-D3(BJ)_entropy_at_298_K_J_per_mol_K": -6, "ωB97M-V_Gibbs_energy_at_1_bar_kJ_per_mol": {"298 K": 126, "500 K": 126, "700 K": 126}, "D3(BJ)_dispersion's_part_of_PBE0's_value_kJ_per_mol": -1.3}, "saddle_in_PBE0-D3(BJ)": {"imaginary_wavenumber_cm⁻¹": 586, "breaking": [{"bond": "C–H", "length_Å": 1.72, "order": 0.28}, {"bond": "Al–N", "length_Å": 1.897, "order": 0.51}], "forming": [{"bond": "Al–H", "length_Å": 1.671, "order": 0.48}], "moving_hydrogen's_intrinsic_charge_e": -0.19, "centre's_intrinsic_charge_e": 0.96, "atoms_Å": "Al 0.000 0.000 0.000; Cl -0.115 1.680 -1.274; Cl 1.243 0.120 1.692; C 1.593 -1.085 -2.712; C 0.189 -1.594 -2.437; C 0.027 -2.985 -3.034; N 0.001 -1.624 -0.981; C -1.201 -1.881 -0.417; C -2.466 -2.036 -1.202; C -1.174 -2.617 0.892; H 1.739 -0.074 -2.332; H 1.784 -1.065 -3.786; H 2.326 -1.744 -2.241; H -0.525 -0.909 -2.913; H -0.981 -3.380 -2.919; H 0.250 -2.959 -4.102; H 0.723 -3.676 -2.555; H -1.582 -0.397 0.365; H -2.481 -1.417 -2.096; H -2.568 -3.084 -1.497; H -3.321 -1.789 -0.575; H -2.085 -2.457 1.466; H -0.305 -2.343 1.488; H -1.085 -3.682 0.647"}}, "rates": {"method": "Transition-state theory for this one path, with no tunnelling or recrossing. It's capped where the step or its reverse would outrun the collisions of hard spheres 5 Å across. It's the forward rate alone, in the high-pressure limit, so a small molecule at a reactor's pressure can be far slower, and a surface far faster. The rates aren't checked against measurements, and an error of 10 kJ/mol changes one 8-fold at 300 °C. The methods share their entropies, whose error can be tenfold too, and isn't in the spread.", "200 °C": {"log10_of_the_rate_per_s": {"ωB97M-V": -0.9, "PBE0-D3(BJ)": -0.1, "r²SCAN-D4": 1.1, "ωB97M(2)": -1.3, "CCSD(T)": -1.5}, "spread_across_methods_in_powers_of_ten": 2.6, "in_ωB97M-V": {"set_by": "the saddle", "ΔH_kJ_per_mol": 124, "log10_of_the_prefactor_of_exp(−ΔH/RT)_per_s": 12.7}}, "300 °C": {"log10_of_the_rate_per_s": {"ωB97M-V": 1.6, "PBE0-D3(BJ)": 2.3, "r²SCAN-D4": 3.2, "ωB97M(2)": 1.3, "CCSD(T)": 1.1}, "spread_across_methods_in_powers_of_ten": 2.1, "in_ωB97M-V": {"set_by": "the saddle", "ΔH_kJ_per_mol": 124, "log10_of_the_prefactor_of_exp(−ΔH/RT)_per_s": 12.8}}, "400 °C": {"log10_of_the_rate_per_s": {"ωB97M-V": 3.4, "PBE0-D3(BJ)": 4.0, "r²SCAN-D4": 4.8, "ωB97M(2)": 3.1, "CCSD(T)": 2.9}, "spread_across_methods_in_powers_of_ten": 1.8, "in_ωB97M-V": {"set_by": "the saddle", "ΔH_kJ_per_mol": 123, "log10_of_the_prefactor_of_exp(−ΔH/RT)_per_s": 12.9}}}, "species": [{"species": "AlCl2(NiPr2)", "name": "dichloro(diisopropylamido)aluminium", "formula": "C6H14AlCl2N", "spin": "singlet", "starts_relaxed": {"by the learned potential": 32, "by DFT, until clearly higher": 2}, "in_PBE0-D3(BJ)": {"bonds_to_the_centre": [{"ligand": "Cl", "count": 2, "distances_Å": {"Al–Cl": 2.089}, "bond_order": 0.93, "relaxed_force_constant_N_per_m": 259, "ligand's_intrinsic_charge_e": -0.36}, {"ligand": "NiPr2", "count": 1, "distances_Å": {"Al–N": 1.758}, "bond_order": 0.94, "relaxed_force_constant_N_per_m": 407, "ligand's_intrinsic_charge_e": -0.32}], "angles_degrees": {"Cl–Al–Cl": [116], "Cl–Al–N": [120, 124]}, "centre's_charge_e": {"intrinsic": 1.05, "Bader": 2.4}, "dipole_moment_D": 2.77, "highest_filled_level_eV": -6.72, "orbital_gap_eV": 5.97, "zero_point_energy_kJ_per_mol": 522.4, "entropy_at_298_K_J_per_mol_K": 481, "strongest_harmonic_infrared_bands_[cm⁻¹,km/mol]": [[597, 164], [1013, 61], [1213, 118], [3124, 104], [3131, 88]], "atoms_Å": "Al 0.000 0.000 0.000; Cl 1.568 0.946 -1.005; Cl -0.470 0.743 1.895; C -0.922 -0.973 -3.104; C -0.677 -1.959 -1.971; C 0.707 -2.586 -2.067; N -0.910 -1.352 -0.658; C -1.993 -1.942 0.138; C -3.355 -1.777 -0.525; C -1.718 -3.395 0.503; H -1.929 -0.559 -3.043; H -0.806 -1.458 -4.076; H -0.208 -0.146 -3.061; H -1.406 -2.767 -2.083; H 0.856 -3.316 -1.270; H 0.842 -3.090 -3.027; H 1.486 -1.823 -1.982; H -2.026 -1.380 1.077; H -3.562 -0.725 -0.722; H -3.411 -2.318 -1.472; H -4.143 -2.167 0.122; H -2.505 -3.779 1.155; H -0.764 -3.488 1.024; H -1.685 -4.036 -0.382"}}, {"species": "AlHCl2", "name": "dichlorohydridoaluminium", "formula": "HAlCl2", "spin": "singlet", "starts_relaxed": {"by the learned potential": 16, "by DFT, until clearly higher": 3}, "in_PBE0-D3(BJ)": {"bonds_to_the_centre": [{"ligand": "H", "count": 1, "distances_Å": {"Al–H": 1.561}, "bond_order": 0.88, "relaxed_force_constant_N_per_m": 231, "ligand's_intrinsic_charge_e": -0.23}, {"ligand": "Cl", "count": 2, "distances_Å": {"Al–Cl": 2.081}, "bond_order": 0.97, "relaxed_force_constant_N_per_m": 269, "ligand's_intrinsic_charge_e": -0.36}], "angles_degrees": {"Cl–Al–Cl": [118], "Cl–Al–H": [121]}, "centre's_charge_e": {"intrinsic": 0.96, "Bader": 2.33}, "dipole_moment_D": 1.05, "highest_filled_level_eV": -9.34, "orbital_gap_eV": 7.85, "zero_point_energy_kJ_per_mol": 25.9, "entropy_at_298_K_J_per_mol_K": 289, "strongest_harmonic_infrared_bands_[cm⁻¹,km/mol]": [[450, 102], [481, 42], [583, 36], [655, 290], [2009, 100]], "atoms_Å": "Al 0.000 0.000 0.000; H 0.319 0.929 -1.214; Cl 1.432 -0.376 1.463; Cl -1.868 -0.896 0.199"}}, {"species": "iPrN=CMe2", "name": "N-isopropyl-2-propanimine", "formula": "C6H13N", "smiles": "CC(C)=NC(C)C", "spin": "singlet"}], "run_times": ["search over shapes, conformers and spins, with the learned potential OrbMol-v2, 3 runs (4 to 24 atoms): 21 to 181 s each on 4 vCPUs (AMD EPYC).", "PBE0-D3(BJ) relaxations and vibrations, in the DFT code, 2 runs (20 to 24 atoms): 37 to 259 s each on 8 vCPUs (AMD EPYC).", "single points in four functionals, with PBE0's charges and bond orders, in the DFT code, 3 runs (20 to 24 atoms): 65 to 206 s each on 8 vCPUs (AMD EPYC).", "PBE0-D3(BJ) relaxations and vibrations, in the DFT code (4 atoms): 48 s on 4 vCPUs (AMD EPYC).", "single points in four functionals, with PBE0's charges and bond orders, in the DFT code (4 atoms): 25 s on 4 vCPUs (AMD EPYC).", "CCSD(T) in a triple-zeta basis, and MP2 in a quadruple-zeta one, in the DFT code (24 atoms): 26 s on one H100.", "CCSD(T) in a triple-zeta basis, and MP2 in a quadruple-zeta one, in the DFT code (4 atoms): 13 s on 4 vCPUs (AMD EPYC).", "CCSD(T) in a triple-zeta basis, and MP2 in a quadruple-zeta one, in the DFT code (20 atoms): 142 s on 16 vCPUs (AMD EPYC).", "search for the saddle point, with the learned potential OrbMol-v2 (24 atoms): 474 s on 4 vCPUs (AMD EPYC).", "PBE0-D3(BJ) saddle search and vibrations, in the DFT code (24 atoms): 231 s on 8 vCPUs (AMD EPYC).", "CCSD(T) in a triple-zeta basis, and MP2 in a quadruple-zeta one, in the DFT code (24 atoms): 23 s on one H200."]}